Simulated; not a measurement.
{"formula": "V13Cr3", "space_group": "Amm2", "property": "relaxed structure and formation energy", "method": {"name": "r²SCAN", "program": "dft", "known_error": "On magnetic metals in our tests, it missed measured formation enthalpies by 0.08 eV per atom and volumes by 2% on average. Its competing phases and elements may have used any of our builds. Put on one zero, their energies agreed within 0.13 meV per atom in nine of ten, but about one magnetic run in fifty ended in another state."}, "notes": ["A learned potential took the relaxation's first steps, and DFT finished it. No distortion of lower symmetry was looked for, except any that an order of spins or orbitals brings, so the crystal may be unstable against one.", "The hull is built from a list of measured and predicted phases of these elements, in the same method. Most of those were relaxed by a learned potential and then loosely by DFT, which in a few left the potential's cell as it was.", "In our tests the cohesive energies of 22 transition metals missed by 0.4 eV per atom on average, and a compound carries its elements' errors in proportion.", "The states at the Fermi level are averaged over about 0.1 eV.", "A label such as V1 counts that element's sites, in the structure's order.", "The formation energy is relative to bcc V and antiferromagnetic bcc Cr.", "Our list of phases has no other structure of this formula, so none was compared.", "r²SCAN puts the magnetic metals Cr, Fe and Co too low in energy beside many of their compounds, so one that has been made can seem unstable, most of all where that element is among its competing phases. In our tests, the formation energies of CoSb, Co₂P, Zr₂Co, HfCo₂, FeGe, FeSi and Cr₃Si lay about 0.1 to 0.2 eV per atom above measured ones, but those of Pt's alloys with Cr or Fe (CrPt₃, FePt, FePt₃ and Fe₃Pt) lay about as far below.", "r²SCAN can give a metal moments that are too large, or that the real one lacks, and can choose the wrong order."], "structure": {"cell": {"a": 5.923, "b": 8.436, "c": 8.389}, "sites": [["V", "2a", 0, 0, 0.0003], ["V", "2a", 0, 0, 0.4947], ["V", "2b", 0.5, 0, 0], ["V", "4c", 0.2518, 0, 0.7442], ["V", "4d", 0, 0.2489, 0.2464], ["V", "4e", 0.5, 0.2485, 0.2464], ["V", "8f", 0.251, 0.2497, 0.4971], ["Cr", "2b", 0.5, 0, 0.4932], ["Cr", "4c", 0.2512, 0, 0.249]], "relaxed_in": "r²SCAN", "before_relaxation": {"source": "a calculated one from the Alexandria database", "space_group": "Amm2", "cell": {"a": 5.921, "b": 8.321, "c": 8.479}, "sites": [["V", "2a", 0, 0, 0], ["V", "2a", 0, 0, 0.4941], ["V", "2b", 0.5, 0, 0.0015], ["V", "4c", 0.2523, 0, 0.7468], ["V", "4d", 0, 0.2434, 0.2473], ["V", "4e", 0.5, 0.2433, 0.2483], ["V", "8f", 0.2527, 0.2462, 0.4983], ["Cr", "2b", 0.5, 0, 0.4968], ["Cr", "4c", 0.2515, 0, 0.2487]]}}, "values": {"formation_energy_eV_per_atom": 0.014, "energy_above_hull_meV_per_atom": 14, "cohesive_energy_eV_per_atom": 4.44, "band_gap_eV": 0.0, "states_at_fermi_level_per_eV_per_atom": 1.13, "unenhanced_sommerfeld_coefficient_mJ_per_K2_per_mol_of_atoms": 2.66, "density_g_per_cm3": 6.48, "volume_Å3_per_atom": 13.1, "magnetic_order": "antiferromagnetic", "kind_of_order_is_decided_in_this_method": true, "net_moment_μB_per_formula_unit": 0.0, "dimensions_of_bonding": 3, "is_polar": true, "nearest_neighbours_Å": {"Cr–Cr": 2.52, "V–Cr": 2.54, "V–V": 2.56}, "neighbours": {"V1, V3 and V5": "2 Cr at 2.56 to 2.57 Å and 12 V (6 at 2.57 to 2.62 and 6 at 2.94 to 3.00 Å)", "V2 and V6": "4 Cr (2 at 2.54 to 2.56 and 2 at 2.95 to 3.00 Å) and 10 V (6 at 2.56 to 2.58 and 4 at 2.94 to 3.00 Å)", "V4": "1 Cr at 2.57 Å and 13 V (7 at 2.57 to 2.62 and 6 at 2.94 to 2.99 Å)", "V7": "11 V (7 at 2.56 to 2.58 and 4 at 2.95 to 2.99 Å) and 3 Cr (1 at 2.57, 1 at 2.96 and 1 at 2.99 Å)", "Cr1": "2 Cr at 2.52 Å and 12 V (6 at 2.57 and 6 at 2.95 to 3.00 Å)", "Cr2": "3 Cr (1 at 2.52, 1 at 2.95 and 1 at 2.98 Å) and 11 V (7 at 2.54 to 2.57 and 4 at 2.96 to 2.99 Å)"}, "lowest_mixture_of_other_formulas": [{"formula": "V", "share_of_atoms": 0.812}, {"formula": "Cr", "share_of_atoms": 0.188}], "energy_above_that_mixture_meV_per_atom": 14}, "notes_on_the_results": {"notes": ["The relaxed crystal is itself among the listed phases, one from Alexandria."]}, "run_times": {"relaxation_and_ground_state": ["The learned potential PET-OMat, first guess at the structure, which DFT may not use (16 atoms): 9 s on 4 vCPUs (Intel Xeon).", "r²SCAN single point, 3 runs (16 atoms, spin-polarised): from 3.3 min (48 k-points) to 8.1 min (144 k-points, light settings) on 4 vCPUs (AMD EPYC), summing to 15 min.", "r²SCAN single point (16 atoms, 128 k-points, spin-polarised, light settings): 4.2 min on 16 vCPUs (AMD EPYC).", "r²SCAN relaxation, 7 runs (spin-polarised): from 86 s (16 atoms, 200 k-points, 7 steps) to 2.6 min (16 atoms, 200 k-points, 11 steps) on 16 vCPUs (AMD EPYC), summing to 14 min.", "r²SCAN single point, 20 runs (16 atoms, 144 k-points, light settings): from 24 s to 2.3 min (spin-polarised) on 4 vCPUs (AMD EPYC), summing to 30 min.", "r²SCAN single point, 13 runs: from 20 s (16 atoms, 128 k-points, spin-polarised, light settings) to 1.7 min (32 atoms, 72 k-points, spin-polarised, light settings) on 16 vCPUs (AMD EPYC), summing to 9.3 min.", "r²SCAN single point with band energies (32 atoms, 210 k-points, bands at 120 k-points, spin-polarised): 3.5 min on 16 vCPUs (AMD EPYC).", "Together these used 11 vCPU-hours."]}}